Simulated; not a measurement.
{"material": "amorphous SiO₂/largely crystalline HfO₂ with an oxide layer of 50% Li and 50% Sr", "family": "dipole layers between amorphous silica and largely crystalline hafnia", "design": {"dopant": "Sr", "codopant": "Li", "share": 50}, "added_cations_1e14_per_cm2": {"Li": 3.63, "Sr": 3.63}, "method": "Learned potentials made this structure. NEP89 quenched the two films, and PET-MAD relaxed them, and then, with every mass set to 25 u, melted the middle of the stack at 5000 K, held it at 3200 K for 4.5 ps, cooled it to 1400 K in 9 ps and then to 100 K, and relaxed it. r²SCAN at 500 eV (PAW, Γ point, dipole correction) then relaxed it for up to 12 steps, towards 0.12 eV/Å. Atoms tagged 0 stayed where the potentials put them, and those tagged 2 moved as one body. The undoped stacks' and crystalline oxides' values were calculated beforehand in the DFT code, with the same PAW files. A threshold shift is the vacuum step of a blank, which is the same stack with a layer of HfO₂, less this stack's.", "check_against_measurements": "This method missed its check: for six elements, differences between mean shifts were 0.32 V off, where 0.25 was allowed and predicting no change gives 0.44. That supports a large change's direction, and not its size. The other quantities are unchecked. No measured shift was compared for Li. Measured with Sr alone, in other stacks: the most negative of five caps of unknown dose (Kirsch et al., Applied Physics Letters, 2008), whose shifts were 0.25 to 0.6 V in size (Sivasubramani et al., VLSI Symposium 2007).", "limits": "There is no silicon channel, gate metal or fixed charge, and the layer was put at the interface by hand. The potentials have no explicit long-range electrostatics. PET-MAD's energies favour large dipoles more than r²SCAN's do, so it probably exaggerates differences between layers. The slab's free faces can set its gap. The melt's height is fixed by an assumed volume for each oxide, which the added thickness mostly repeats.", "note": "This is one small glass. Its step scatters from glass to glass by 0.6 to 1.2 V, depending on the layer, so only the mean of many is a prediction. A state's shares are as the DFT code divides it among the atoms, and another division would give other shares.", "zero_of_the_shifts": "The blank only adds HfO₂ to HfO₂, which should shift nothing, yet its vacuum step lies 0.26 ± 0.05 V from that of the stack with no layer, for an unknown cause. So the zero of these shifts is unsure by about that much, and those from the blank were mostly more negative than the measured ones.", "threshold_shift_of_all_cells_V": {"mean": -0.884, "standard_error": 0.082, "cells": 128, "mean_from_the_stack_with_no_layer": -0.619}, "r2SCAN": {"vacuum_step_hafnia_less_silica_eV": -1.422, "slab_gap_eV": 3.788, "highest_filled_state_shares": {"O": 0.92, "Si": 0.02, "Hf": 0.02, "Li": 0.04, "Sr": 0.01}, "lowest_empty_state_shares": {"O": 0.39, "Si": 0.0, "Hf": 0.61, "Li": 0.0, "Sr": 0.0}, "threshold_shift_V": -0.0, "largest_force_left_eV_per_angstrom": 0.103, "dopants": {"Li": {"effective_coordination_number": 3.5, "oxygen_bond_angstrom": 1.933, "share_of_its_oxygens_on_Si": 0.71, "share_of_its_oxygens_on_Hf": 0.36}, "Sr": {"effective_coordination_number": 5.69, "oxygen_bond_angstrom": 2.601, "share_of_its_oxygens_on_Si": 0.53, "share_of_its_oxygens_on_Hf": 0.53}}, "Si_O_Si_bridges": 45, "oxygens_on_one_Si": 7, "O_O_bonds": 0}, "structure_from_the_learned_potentials": {"cell_angstrom": [10.5, 10.5, 28.0], "elements": "O O Si O O O O O O Si Si O Si Si Si O O O Si O O O Si O O O Si Si O O Si O O O Si O Si O O Si O O O O O Si O Si O Si Si O O Si Si Si O O O O O Si O O O O Si Si O O O O Hf Hf O Hf O O Hf O Hf O O Hf Hf O Hf O Hf O O O O O O Hf O O O O O Hf O Hf O O Hf Hf O O Hf O O O O O O O O O Hf O O O O Hf O O Hf Hf Hf O O Hf O Hf Hf O O O O O Hf O Li Sr O Li O Sr O Li Li Sr O O Sr O", "tags": "10000100011111010100010000011110100100011101110110011100100100010010101011121212111122212122221111112211112121212221212212112212111122222222112211111111111111", "positions_angstrom": [[5.227, 4.601, 10.008], [2.27, 1.735, 8.254], [4.449, 5.534, 6.057], [8.019, 7.15, 5.064], [8.524, 3.012, 6.289], [0.155, 4.921, 10.431], [5.318, 6.712, 5.316], [0.569, 9.319, 8.504], [6.514, 10.289, 7.554], [3.061, 0.803, 9.4], [0.076, 8.586, 11.426], [5.659, 8.573, 9.428], [1.199, 2.209, 14.404], [0.629, 1.037, 11.42], [6.81, 8.898, 8.372], [8.261, 3.363, 13.403], [5.598, 1.404, 5.692], [8.313, 9.064, 8.999], [6.651, 0.181, 5.956], [6.735, 7.722, 7.262], [9.37, 0.597, 7.708], [4.374, 0.754, 12.743], [8.494, 4.187, 7.401], [1.124, 5.967, 8.18], [9.398, 8.479, 6.755], [2.342, 7.92, 7.033], [1.857, 1.486, 6.667], [9.73, 3.618, 10.068], [4.544, 1.026, 10.08], [1.694, 8.698, 11.764], [7.384, 3.301, 12.088], [7.057, 4.287, 8.102], [3.941, 5.778, 12.147], [2.818, 5.676, 5.963], [5.484, 4.293, 8.446], [1.362, 3.765, 14.039], [4.62, 2.615, 6.189], [8.17, 0.663, 5.52], [8.886, 5.684, 6.985], [5.52, 8.372, 11.023], [10.239, 10.202, 11.164], [6.157, 6.882, 11.283], [1.88, 10.378, 6.435], [4.022, 8.296, 11.664], [10.433, 2.309, 10.71], [0.874, 6.247, 9.762], [4.791, 5.529, 7.652], [2.729, 7.183, 11.862], [6.133, 9.785, 11.593], [1.972, 9.331, 7.668], [1.638, 6.504, 6.713], [8.277, 3.777, 10.783], [0.936, 1.232, 13.039], [5.334, 5.457, 11.403], [9.27, 1.555, 6.385], [6.573, 7.714, 5.642], [10.409, 7.492, 10.188], [0.367, 1.914, 6.108], [4.869, 4.063, 5.457], [6.581, 1.922, 11.672], [4.868, 2.918, 7.791], [9.285, 6.987, 6.103], [3.149, 9.836, 8.66], [6.184, 4.446, 12.376], [9.59, 3.572, 8.429], [6.321, 9.27, 5.17], [5.389, 0.812, 11.521], [9.541, 9.507, 8.011], [2.096, 0.823, 10.72], [3.066, 2.214, 5.87], [2.318, 6.537, 10.396], [0.346, 6.641, 5.712], [4.945, 4.309, 18.781], [8.365, 4.368, 18.704], [10.167, 0.399, 19.251], [3.111, 0.623, 21.398], [6.896, 8.5, 18.475], [8.361, 9.715, 20.92], [5.013, 9.509, 18.78], [6.61, 7.31, 22.933], [10.114, 1.748, 17.466], [4.942, 0.145, 17.122], [10.143, 5.66, 19.285], [6.611, 1.758, 17.421], [10.11, 5.871, 21.41], [3.107, 4.497, 22.883], [8.364, 3.206, 22.506], [3.357, 5.601, 15.319], [4.862, 8.458, 22.504], [8.398, 3.004, 17.082], [1.362, 6.987, 21.117], [4.859, 1.742, 21.113], [4.861, 6.989, 21.115], [3.109, 9.747, 22.866], [10.182, 7.147, 15.412], [8.397, 9.754, 18.839], [2.578, 1.707, 15.231], [1.172, 0.126, 17.131], [9.995, 3.125, 18.992], [1.734, 7.819, 17.541], [10.109, 7.309, 22.932], [3.111, 5.87, 21.41], [3.094, 10.469, 19.048], [1.238, 4.29, 18.834], [6.584, 0.405, 19.27], [6.311, 1.995, 15.526], [6.61, 5.873, 21.407], [3.025, 1.246, 17.146], [10.115, 2.057, 22.926], [4.438, 2.619, 17.751], [8.361, 8.461, 22.505], [0.906, 5.092, 17.068], [8.366, 4.465, 20.927], [1.365, 1.741, 21.108], [1.356, 9.713, 20.919], [6.684, 3.172, 18.93], [6.613, 9.753, 22.876], [5.428, 5.144, 17.052], [4.866, 9.714, 20.92], [10.116, 4.499, 22.884], [1.221, 9.414, 18.677], [3.111, 2.053, 22.933], [6.569, 5.7, 19.299], [4.491, 7.721, 18.12], [4.856, 4.463, 20.927], [4.86, 3.206, 22.508], [8.348, 5.955, 17.318], [6.611, 4.5, 22.878], [3.619, 7.312, 16.232], [6.49, 6.817, 17.411], [10.351, 6.767, 17.258], [3.099, 5.135, 19.204], [8.359, 6.99, 21.116], [10.113, 0.622, 21.4], [6.611, 2.06, 22.929], [1.361, 8.457, 22.504], [6.611, 0.624, 21.401], [3.113, 7.307, 22.936], [10.11, 9.751, 22.875], [8.362, 1.741, 21.113], [9.87, 8.439, 18.452], [1.669, 2.543, 17.875], [1.364, 3.206, 22.506], [1.361, 4.462, 20.925], [8.378, 2.551, 15.051], [10.088, 5.698, 13.417], [3.197, 8.854, 15.163], [3.028, 10.053, 12.028], [9.769, 8.058, 12.681], [5.258, 4.073, 14.844], [8.366, 0.486, 17.275], [1.934, 4.522, 15.7], [2.68, 5.18, 13.559], [5.247, 10.078, 14.683], [10.435, 1.962, 15.436], [5.657, 7.586, 15.772], [0.899, 8.895, 14.384], [1.828, 6.694, 13.119]]}, "structure_after_r2SCAN": {"cell_angstrom": [10.5, 10.5, 28.0], "elements": "O O Si O O O O O O Si Si O Si Si Si O O O Si O O O Si O O O Si Si O O Si O O O Si O Si O O Si O O O O O Si O Si O Si Si O O Si Si Si O O O O O Si O O O O Si Si O O O O Hf Hf O Hf O O Hf O Hf O O Hf Hf O Hf O Hf O O O O O O Hf O O O O O Hf O Hf O O Hf Hf O O Hf O O O O O O O O O Hf O O O O Hf O O Hf Hf Hf O O Hf O Hf Hf O O O O O Hf O Li Sr O Li O Sr O Li Li Sr O O Sr O", "tags": "10000100011111010100010000011110100100011101110110011100100100010010101011121212111122212122221111112211112121212221212212112212111122222222112211111111111111", "positions_angstrom": [[5.236, 4.58, 10.006], [2.27, 1.735, 8.254], [4.449, 5.534, 6.057], [8.019, 7.15, 5.064], [8.524, 3.012, 6.289], [0.255, 4.8, 10.428], [5.318, 6.712, 5.316], [0.569, 9.319, 8.504], [6.514, 10.289, 7.554], [3.06, 0.791, 9.381], [0.021, 8.47, 11.404], [5.651, 8.565, 9.425], [1.179, 1.806, 14.193], [0.549, 0.854, 11.266], [6.81, 8.898, 8.372], [8.3, 3.184, 13.321], [5.598, 1.404, 5.692], [8.309, 9.056, 8.993], [6.651, 0.181, 5.956], [6.735, 7.722, 7.262], [9.37, 0.597, 7.708], [4.39, 0.836, 12.754], [8.494, 4.187, 7.401], [1.124, 5.967, 8.18], [9.398, 8.479, 6.755], [2.342, 7.92, 7.033], [1.857, 1.486, 6.667], [9.752, 3.555, 10.05], [4.526, 1.024, 10.076], [1.632, 8.582, 11.794], [7.39, 3.237, 12.035], [7.057, 4.287, 8.102], [3.93, 5.737, 12.077], [2.818, 5.676, 5.963], [5.484, 4.293, 8.446], [1.366, 3.331, 13.741], [4.62, 2.615, 6.189], [8.17, 0.663, 5.52], [8.886, 5.684, 6.985], [5.47, 8.328, 11.005], [10.167, 10.035, 10.965], [6.149, 6.862, 11.297], [1.88, 10.378, 6.435], [3.989, 8.256, 11.693], [10.36, 2.178, 10.644], [0.901, 6.173, 9.757], [4.791, 5.529, 7.652], [2.7, 7.101, 11.842], [6.06, 9.743, 11.621], [1.972, 9.331, 7.668], [1.638, 6.504, 6.713], [8.321, 3.807, 10.784], [0.884, 0.846, 12.867], [5.351, 5.412, 11.415], [9.27, 1.555, 6.385], [6.573, 7.714, 5.642], [10.382, 7.364, 10.176], [0.367, 1.914, 6.108], [4.869, 4.063, 5.457], [6.599, 1.877, 11.555], [4.868, 2.918, 7.791], [9.285, 6.987, 6.103], [3.149, 9.836, 8.66], [6.193, 4.362, 12.349], [9.59, 3.572, 8.429], [6.321, 9.27, 5.17], [5.372, 0.799, 11.5], [9.541, 9.507, 8.011], [2.055, 0.738, 10.652], [3.066, 2.214, 5.87], [2.349, 6.528, 10.333], [0.346, 6.641, 5.712], [4.918, 3.479, 18.36], [8.31, 3.536, 18.34], [10.139, -0.456, 18.877], [3.08, -0.284, 21.01], [6.881, 7.638, 18.056], [8.33, 8.808, 20.532], [5.024, 8.657, 18.398], [6.579, 6.403, 22.545], [10.078, 0.945, 17.145], [4.98, -0.663, 16.776], [10.1, 4.798, 18.921], [6.601, 0.922, 17.063], [10.08, 4.964, 21.022], [3.076, 3.59, 22.495], [8.333, 2.299, 22.118], [3.328, 5.068, 14.991], [4.831, 7.551, 22.116], [8.342, 2.181, 16.772], [1.331, 6.08, 20.729], [4.828, 0.835, 20.725], [4.83, 6.082, 20.727], [3.078, 8.84, 22.478], [10.064, 6.523, 15.168], [8.368, 8.885, 18.451], [2.559, 1.244, 14.96], [1.094, -0.678, 16.703], [9.961, 2.29, 18.644], [1.712, 7.071, 17.114], [10.078, 6.402, 22.544], [3.08, 4.963, 21.022], [3.071, 9.602, 18.633], [1.226, 3.423, 18.455], [6.583, -0.463, 18.896], [6.349, 1.159, 15.158], [6.579, 4.966, 21.019], [3.01, 0.397, 16.756], [10.084, 1.15, 22.538], [4.413, 1.805, 17.279], [8.33, 7.554, 22.116], [0.84, 4.269, 16.728], [8.335, 3.558, 20.539], [1.334, 0.834, 20.72], [1.325, 8.806, 20.531], [6.62, 2.315, 18.587], [6.582, 8.846, 22.488], [5.435, 4.267, 16.612], [4.835, 8.807, 20.532], [10.085, 3.592, 22.496], [1.192, 8.62, 18.294], [3.08, 1.146, 22.545], [6.521, 4.851, 18.894], [4.467, 6.876, 17.734], [4.825, 3.556, 20.539], [4.829, 2.299, 22.12], [8.318, 5.132, 16.953], [6.58, 3.593, 22.49], [3.59, 6.778, 15.847], [6.436, 5.963, 16.953], [10.287, 5.947, 16.955], [3.073, 4.279, 18.833], [8.328, 6.083, 20.727], [10.082, -0.285, 21.012], [6.58, 1.152, 22.541], [1.33, 7.55, 22.116], [6.58, -0.283, 21.013], [3.082, 6.4, 22.548], [10.079, 8.844, 22.487], [8.331, 0.834, 20.725], [9.873, 7.585, 18.161], [1.684, 1.631, 17.64], [1.333, 2.298, 22.118], [1.33, 3.554, 20.536], [8.329, 2.086, 14.808], [9.934, 5.407, 13.09], [3.214, 8.503, 14.967], [2.864, 10.107, 12.174], [9.667, 7.962, 12.632], [4.733, 2.908, 14.557], [8.369, -0.361, 16.896], [1.824, 4.186, 15.29], [2.64, 4.887, 13.251], [5.415, 9.392, 14.306], [10.441, 1.474, 15.205], [5.641, 6.94, 15.407], [0.785, 8.466, 14.428], [1.75, 6.464, 13.004]]}, "run_times": ["melt and quench of 2 cells with the learned potential PET-MAD, 64 runs (158 atoms): 2,682 to 5,552 s each on 4 vCPUs (AMD EPYC, Intel Xeon).", "r²SCAN relaxation, 128 runs (158 atoms): 75 to 1,528 s each on 16 vCPUs (AMD EPYC, Intel Xeon).", "HSE06 single point, 4 runs (158 atoms): 374 to 922 s each on 16 vCPUs (AMD EPYC, Intel Xeon)."]}